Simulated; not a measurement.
{"formula": "C10H8Cl2HgN2S2", "space_group": "C2/c", "property": "Bader charges", "method": {"name": "r²SCAN+rVV10, with Bader's analysis of the density", "program": "our DFT code", "known_error": "In our tests on over 100 crystals, our DFT code's and VASP's mean charges of an element differed by 0.01 e in the median, and by about 0.3 e at most, in perchlorates, where our DFT code's match a calculation with all the electrons."}, "notes": ["Sites are numbered by element in the order of the structure's list, and are given only where an element's atoms differ by 0.05 e or more.", "A Bader charge is not an oxidation state: in a salt it's usually smaller, and in an alloy it also counts how the atoms share the space.", "Our own script averages the atoms' charges, and gives any maximum of the density on a bond between two like atoms of a non-metal or metalloid to those atoms.", "The values leave out spin–orbit coupling.", "The remaining notes are on the crystal's structure and ground state.", "The gap in r²SCAN+rVV10 is typically 20 to 30% too narrow, by our tests."], "structure": {"cell": {"a": 12.915, "b": 9.46, "c": 11.171, "beta": 92.19}, "sites": [["N", "8f", 0.024, 0.1663, 0.0876], ["H", "8f", 0.1109, 0.3041, 0.6473], ["H", "8f", 0.1216, 0.1251, 0.4859], ["H", "8f", 0.171, 0.2223, 0.15], ["H", "8f", 0.1949, 0.4076, -0.0026], ["Hg", "4e", 0, -0.0019, 0.25], ["C", "8f", 0.0434, 0.3704, 0.9115], ["C", "8f", 0.0466, 0.29, 0.5834], ["C", "8f", 0.0526, 0.1898, 0.4935], ["C", "8f", 0.1103, 0.2439, 0.0825], ["C", "8f", 0.1235, 0.3472, -0.0032], ["S", "8f", 0.0652, 0.5021, 0.8034], ["Cl", "8f", 0.1796, 0.0484, 0.7898]], "relaxed_in": "r²SCAN+rVV10", "starting_structure": "a measured one from the Crystallography Open Database"}, "values": {"mean_charges_e": {"N": -1.32, "H": 0.1, "Hg": 0.89, "C": 0.18, "S": 0.12, "Cl": -0.56}, "charges_of_unlike_sites_e": {"C1": -0.19, "C2": -0.01, "C3": 0.55, "C4": 0.55, "C5": 0.0}, "mean_basin_volumes_Å3": {"N": 14.2, "H": 6.6, "Hg": 22.1, "C": 10.1, "S": 24.4, "Cl": 34.4}}, "ground_state": {"method": "r²SCAN+rVV10", "program": "our DFT code", "energy_above_hull_meV_per_atom": 288, "magnetic_order": "none"}, "notes_on_the_results": {"notes": ["The basins leave out 6% of the cell, where the density is under 0.001 electrons per bohr³."]}, "run_times": {"this_property": ["Our DFT code, r²SCAN+rVV10 single point with Bader charges (50 atoms, 60 k-points): 29 s on 16 vCPUs (AMD EPYC)."]}}